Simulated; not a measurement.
{"formula": "NbSe2Br2", "space_group": "C2/m", "property": "band gap", "method": {"name": "HSE06, without phonons or spin–orbit coupling, but for the values that name the coupling", "program": "dft", "known_error": "We have no test on such crystals, and in our tests on other compounds of early transition metals HSE06 was usually wider than the measured gap, mostly an edge of absorption, by 0.4 to 1.0 eV."}, "notes": ["HSE06's band edges were sought on its k-mesh, at points where the ground state's bands lie at or near their edges, and where its own levels pointed to a narrower gap. So a place that symmetry doesn't fix is usually taken from those bands, and is only rough.", "Coordinates of k are in the reciprocal axes of the conventional cell."], "values": {"band_gap_eV": 1.73, "gap_type": "indirect", "valence_top_at": "near k = (0.01, 0.74, −0.5)", "conduction_bottom_at": "near k = (0.21, 0.54, 0.28)", "least_direct_gap_eV": 1.78, "least_direct_gap_at": "near k = (0.18, 0.8, 0.29)", "band_gap_with_spin_orbit_eV": 1.73}, "structure": {"cell": {"a": 6.666, "b": 11.697, "c": 7.106, "beta": 111.7}, "sites": [["Nb", "4g", 0, 0.1256, 0], ["Se", "4i", 0.1447, 0, 0.3309], ["Se", "4i", 0.3488, 0, 0.1341], ["Br", "8j", 0.2216, 0.2083, 0.7681]], "relaxed_in": "r²SCAN+rVV10", "starting_structure": "a measured one from the Crystallography Open Database"}, "ground_state": {"method": "r²SCAN+rVV10", "program": "dft", "energy_above_hull_meV_per_atom": 0, "band_gap_eV": 1.06, "magnetic_order": "none"}, "notes_on_the_results": {"notes": ["At their nearest, the two edges' k-points lie 0.26 Å⁻¹ apart.", "Spin–orbit coupling doesn't change the gap in r²SCAN on this structure, and so is taken not to change HSE06's."]}, "run_times": {"this_property": ["HSE06 single point with band energies (10 atoms, 4×4×4 k-mesh, bands at 4 k-points): 21 s on 16 vCPUs (AMD EPYC).", "r²SCAN single point, 2 runs (10 atoms): 6 s (36 k-points) and 20 s (180 k-points) on 4 vCPUs (AMD EPYC).", "r²SCAN single point with band energies (10 atoms, 36 k-points, bands at 99 k-points): 8 s on 16 vCPUs (AMD EPYC).", "r²SCAN single point with band energies, 2 runs (10 atoms, 36 k-points): 18 s (bands at 58 k-points) and 18 s (bands at 60 k-points) on 4 vCPUs (AMD EPYC).", "r²SCAN+SOC single point with band energies (10 atoms, 36 k-points, with a search for the band edges over many further k-points): 10 s on 16 vCPUs (AMD EPYC).", "Together these used 15 vCPU-minutes.", "Of these, the runs added for a study of the band edges with spin–orbit coupling (methods run: r²SCAN, r²SCAN+SOC) used 8.9 vCPU-minutes.", "A calculation may also rest on runs that weren't added for it."]}}